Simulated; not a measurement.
{"formula": "BaAu6In4", "space_group": "P-6", "property": "band gap", "method": {"name": "HSE06, without phonons or spin–orbit coupling", "program": "dft", "known_error": "In our tests HSE06 closed several narrow gaps, of up to 0.3 eV, and an optical one of 0.75 eV. A zero can also be false where the real crystal has a lower symmetry."}, "values": {"band_gap_eV": 0.0, "band_gap_with_spin_orbit_eV": null}, "structure": {"cell": {"a": 7.848, "c": 4.626}, "sites": [["Ba", "1a", 0, 0, 0], ["Au", "3j", 0.4835, 0.0949, 0], ["Au", "3k", 0.1328, 0.4011, 0.5], ["In", "1c", "1/3", "2/3", 0], ["In", "3k", 0.4049, 0.2825, 0.5]], "relaxed_in": "r²SCAN", "starting_structure": "a calculated one from the Alexandria database"}, "ground_state": {"method": "r²SCAN", "program": "dft", "energy_above_hull_meV_per_atom": 34, "band_gap_eV": 0.0, "band_gap_with_spin_orbit_eV": 0.0, "magnetic_order": "none"}, "notes_on_the_results": {"notes": ["HSE06 with spin–orbit coupling wasn't run, since so plain a metal would have no gap with it either."]}, "run_times": {"this_property": ["HSE06 single point with band energies (11 atoms, 96 k-points, bands at 7 k-points): 88 s on 16 vCPUs (AMD EPYC)."]}}